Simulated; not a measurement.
{"formula": "C", "space_group": "Fd-3m", "property": "the optical frequencies, with the atoms that move in each", "method": {"name": "lattice dynamics at Γ, starting from the crystal as relaxed in vdW-DF2", "program": "VASP 6.6.1", "run_in": "vdW-DF2", "as_run": ["VASP calculated the vibrations at Γ from displacements in vdW-DF2, for the relaxed crystal."], "in_general": "The harmonic frequencies at the zone centre of the primitive cell are calculated in the ground state's own method and magnetic order, for a metal or an insulator. They leave out the longitudinal shift, anharmonicity and the rest of the zone, so they can't show that a crystal is stable. Against 15 or more crystals' measurements, r²SCAN's and HSE06's highest frequency was typically 2 or 3% off, more if soft. Our DFT code gives the force constants, or VASP the forces on displaced atoms, from which our own scripts take them. The scripts impose the crystal's symmetry and the acoustic sum rule, and find the modes."}, "notes": ["VASP calculated the vibrations at Γ from displacements in vdW-DF2, for the relaxed crystal."], "values": {"lowest_optical_vibration_at_Γ_in_cm⁻¹": 1259, "highest_vibration_at_Γ_without_the_longitudinal_shift_in_cm⁻¹": 1259}, "structure": {"origin_choice": 2, "cell": {"a": 3.604}, "sites": [["C", "8a", 0.125, 0.125, 0.125]], "relaxed_in": "vdW-DF2", "starting_structure": "a measured one from the Crystallography Open Database"}, "notes_on_the_results": {"notes": ["Optical vibrations at Γ in cm⁻¹: 1259 (×3).", "The root mean square of all the frequencies at Γ, with the three acoustic ones as zero, is 890 cm⁻¹."]}, "run_times": {"this_calculation": ["VASP, vdW-DF2 forces in one displaced cell for Γ phonons (2 atoms, 9×9×9 k-mesh): 12 s on 16 vCPUs (Intel Xeon)."]}}